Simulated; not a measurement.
{"formula": "C2H6N4NaO4P", "space_group": "C2/c", "property": "Seebeck coefficient against doping and temperature", "of": {"carriers": "holes"}, "method": {"name": "Boltzmann equation at a constant relaxation time, on r²SCAN's bands with spin–orbit coupling and without rVV10", "program": "The DFT code and BoltzTraP2 26.3.1", "known_error": "In our only tests with gaps over 1 eV in r²SCAN, on three oxides and TiCoSb, whose gaps reach 2.2 eV, it fell short of all 14 measured coefficients, typically by a third."}, "notes": ["BoltzTraP2 interpolated the bands from 88 k-points that symmetry leaves distinct, and misses further points near the edges by about 1 meV.", "Each mass is that of one parabolic band with as many holes and the same conductivity or Seebeck coefficient.", "The values without an axis are for grains of all orientations side by side. In so low a symmetry the axes are the conductivity's principal ones, which are found anew at each doping and temperature.", "While one sign of carrier conducts, the coefficient depends on how the relaxation time changes with energy, and not on its length. The second set of values has scattering in proportion to the density of states, which in doped crystals missed measurements by more, nearly always falling short, and sometimes had the wrong sign.", "The highest power factor is sought among the dopings of 10¹⁷ to 10²¹ per cm³ that give the coefficient the carriers' own sign, and leave the Fermi level within 0.5 eV of the gap.", "Doping only moves the Fermi level in the static crystal's bands, which is crude at 10²¹ per cm³. Phonon drag and polarons are left out, and whether the crystal can be so doped or so heated isn't calculated.", "The remaining notes are on the crystal's structure and ground state.", "The gap in r²SCAN+rVV10 is typically 20 to 30% too narrow, by our tests."], "caution": "Some of these results are doubtful; see the notes after them.", "values": {"net_doping_per_cm3": [1e+18, 1e+19, 1e+20, 1e+21], "seebeck_coefficient_microvolt_per_K": {"300 K": [732, 534, 335, 132], "600 K": [763, 564, 365, 160], "900 K": [783, 585, 386, 183]}, "seebeck_coefficient_with_scattering_by_density_of_states_microvolt_per_K": {"300 K": [726, 527, 329, 132], "600 K": [766, 568, 369, 166], "900 K": [786, 588, 389, 186]}, "seebeck_coefficient_by_axis_microvolt_per_K": {"best conducting": {"300 K": [730, 532, 333, 130], "600 K": [757, 559, 360, 153], "900 K": [774, 576, 377, 173]}, "second": {"300 K": [725, 526, 327, 123], "600 K": [783, 585, 386, 182], "900 K": [803, 605, 406, 204]}, "third": {"300 K": [749, 551, 352, 149], "600 K": [760, 562, 363, 160], "900 K": [790, 592, 394, 195]}}, "conductivity_over_relaxation_time_1e18_per_ohm_m_s": {"300 K": [0.0037, 0.036, 0.36, 3.3], "600 K": [0.0027, 0.027, 0.27, 2.5], "900 K": [0.0021, 0.021, 0.21, 1.9]}, "conductivity_over_relaxation_time_by_axis_1e18_per_ohm_m_s": {"best conducting": {"300 K": [0.0072, 0.072, 0.72, 6.5], "600 K": [0.0053, 0.053, 0.52, 4.7], "900 K": [0.004, 0.04, 0.39, 3.5]}, "second": {"300 K": [0.002, 0.02, 0.2, 1.8], "600 K": [0.0015, 0.015, 0.15, 1.4], "900 K": [0.0013, 0.013, 0.13, 1.2]}, "third": {"300 K": [0.0017, 0.017, 0.17, 1.7], "600 K": [0.0014, 0.014, 0.14, 1.3], "900 K": [0.0011, 0.011, 0.11, 1.0]}}, "fermi_level_below_the_valence_band_top_eV": {"300 K": [-0.17, -0.11, -0.05, 0.02], "600 K": [-0.38, -0.26, -0.14, -0.01], "900 K": [-0.6, -0.42, -0.24, -0.05]}, "conductivity_mass_in_electron_masses": {"300 K": [7.7, 7.7, 7.8, 8.5], "600 K": [10, 10, 10, 11], "900 K": [13, 13, 13, 15]}, "seebeck_mass_in_electron_masses": {"300 K": [6.3, 6.3, 6.2, 5.1], "600 K": [4.0, 4.0, 4.0, 3.4], "900 K": [3.1, 3.1, 3.1, 2.8]}, "highest_power_factor_over_relaxation_time_1e10_W_per_m_K2_s": {"300 K": 6.6, "600 K": 6.6, "900 K": 6.5}, "doping_at_that_power_factor_per_cm3": {"300 K": 5e+20, "600 K": 7e+20, "900 K": 8e+20}, "seebeck_coefficient_at_that_power_factor_microvolt_per_K": {"300 K": 187, "600 K": 196, "900 K": 200}, "gap_of_these_bands_eV": 5.42}, "structure": {"cell": {"a": 8.87, "b": 11.625, "c": 6.766, "beta": 103.74}, "sites": [["Na", "4a", 0, 0, 0], ["C", "8f", 0.2068, 0.403, 0.1336], ["P", "4e", 0, 0.2545, 0.25], ["O", "8f", 0.0204, 0.1937, 0.4485], ["O", "8f", 0.1949, 0.0183, 0.816], ["N", "8f", 0.1457, 0.3758, 0.9388], ["N", "8f", 0.1562, 0.3427, 0.2796], ["H", "8f", 0.0852, 0.3012, 0.9098], ["H", "8f", 0.1931, 0.4138, 0.8329], ["H", "8f", 0.2187, 0.3598, 0.4227]], "relaxed_in": "r²SCAN+rVV10", "starting_structure": "a calculated one from the Materials Project"}, "ground_state": {"method": "r²SCAN+rVV10", "program": "dft", "energy_above_hull_meV_per_atom": 38, "magnetic_order": "none"}, "notes_on_the_results": {"notes": ["The holes are so heavy that they may hop rather than move in bands, which the calculation assumes.", "The bands have a gap of 5.42 eV, against a gap of 5.42 eV without spin–orbit coupling.", "Within 0.3 eV of their top, the valence bands have maxima at the zone-boundary point k = (0, 1, 0) (one valley) and at a point near k = (0.47, 0, −0.25) (2 valleys, 0.19 eV lower). Here k is in the reciprocal axes of the conventional cell. Valleys with a barrier of under 15 meV between them count as one."]}, "run_times": {"this_property": ["r²SCAN single point (36 atoms, 30 k-points): 18 s on 4 vCPUs (AMD EPYC).", "r²SCAN single point (36 atoms, 135 k-points): 10 s on 16 vCPUs (AMD EPYC).", "r²SCAN single point with band energies, 2 runs (36 atoms, 30 k-points): 7 s (bands at 13 k-points) and 12 s (bands at 74 k-points) on 16 vCPUs (AMD EPYC).", "r²SCAN+SOC single point with band energies, 2 runs (36 atoms, 30 k-points): 17 s (bands at 42 k-points) and 29 s (bands at 74 k-points) on 16 vCPUs (AMD EPYC).", "BoltzTraP2, band interpolation and Boltzmann transport (36 atoms, 17 bands, 88 irreducible k-points): 4 s on 4 vCPUs (AMD EPYC).", "BoltzTraP2, band interpolation and search for valleys (36 atoms, 17 bands, 88 irreducible k-points): 2 s on 4 vCPUs (AMD EPYC).", "Together these used 22 vCPU-minutes."]}}